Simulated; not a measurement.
{"formula": "NaAlPo2", "space_group": "I4/mcm", "property": "refractive index and optical absorption", "method": {"name": "r²SCAN with spin–orbit coupling, by independent particles, with the shift that would give HSE06's gap without the coupling, and without excitons, local fields or phonons", "program": "dft", "known_error": "In our tests it missed 15 measured gaps of compounds of Tl, Pb or Bi by 0.4 eV on average, mostly too low, and eight refractive indices were 4% too high."}, "notes": ["Each transition is smeared by 0.1 eV, which limits how well an onset is placed.", "The remaining notes are on the crystal's structure and ground state.", "Nearly all the compounds of Po from which the hull is built are copies of like elements' compounds, so a missing competing phase is likelier than usual.", "Without spin–orbit coupling, the gap in r²SCAN+rVV10 of a compound of Pb, Bi or Po can be far wider than the real one, as it is in PbTe and Bi₂Te₃.", "With spin–orbit coupling a gap in r²SCAN+rVV10 is usually too narrow, so it needn't be nearer the real one than the gap without."], "structure": {"cell": {"a": 8.408, "c": 7.003}, "sites": [["Na", "4a", 0, 0, 0.25], ["Al", "4b", 0, 0.5, 0.25], ["Po", "8h", 0.1777, 0.6777, 0]], "relaxed_in": "r²SCAN+rVV10", "starting_structure": "a calculated one, made by putting other elements into a structure from the Materials Project or the Crystallography Open Database, with its cell estimated from like compounds, by learned potentials and a fit to DFT's volumes"}, "values": {"refractive_index_at_long_wavelengths": 3.05, "electronic_permittivity": 9.32, "refractive_index_at_589_nm": 3.96, "refractive_index_at_589_nm_by_polarisation": {"across c": 3.68, "along c": 4.48}, "birefringence_at_long_wavelengths": 0.361, "birefringence_at_589_nm": 0.802, "abbe_number": null, "onset_of_direct_absorption_at_1_per_μm_eV": 1.31, "onset_above_band_gap_eV": 0.34, "onset_of_direct_absorption_at_10_per_μm_eV": 2.04, "direct_absorption_at_589_nm_per_μm": 15, "efficiency_of_an_ideal_solar_cell_0.5_μm_thick_by_direct_absorption_percent": 22.4}, "ground_state": {"method": "r²SCAN+rVV10", "program": "dft", "energy_above_hull_meV_per_atom": 0, "magnetic_order": "none"}, "notes_on_the_results": {"notes": ["Every transition is moved up by 0.21 eV, which without the coupling would make the least direct gap 1.47 eV, as in HSE06. The coupling narrows r²SCAN's least direct gap by 0.32 eV, to 0.95 eV, which the shift makes 1.15 eV. It narrows r²SCAN's band gap by 0.47 eV, and the same change turns the 1.44 eV in HSE06 into 0.97 eV.", "Some polarisation reaches 1 per μm at 1.24 eV, and at 1.38 eV all of them do, a spread of 0.13 eV. By axis, it is first reached at 1.38 eV across c and 1.24 eV along c.", "Up to 8 eV, the mean ε₂, smoothed by 0.1 eV, has a peak of 13 at 3.9 eV.", "Light of 589 nm lies above the direct gap, so the index there is the real part of a complex one, which we haven't tested and which can change fast with the wavelength. The mean index doesn't rise from 656 nm to 486, where it is 3.71 and 3.47, so it has no Abbe number.", "Sunlight (AM1.5G) offers 49.6 mA/cm² above the band gap of 0.97 eV, of which a film 500 nm thick on a mirror, with no reflection at its front, absorbs 35.9 by direct transitions. With only the radiative loss of a perfect absorber with that gap, a film's efficiency would be 22.4%.", "Without the coupling, by the same functional and shift, absorption would reach 1 per μm at 1.96 eV, which is 0.52 eV above its band gap of 1.44 eV; the spread between polarisations would be 0.17 eV; at 589 nm the absorption would be 2.4 per μm and the index 3.50; a film's efficiency would be 17.4%.", "HSE06's own gap with the coupling is 0.86 eV, where this spectrum takes 0.97."]}, "run_times": {"this_property": ["r²SCAN single point, 2 runs (8 atoms): 4 s (45 k-points) and 9 s (192 k-points) on 4 vCPUs (Intel Xeon 6975P-C).", "r²SCAN single point with band energies, 2 runs (8 atoms, 45 k-points): 6 s (bands at 23 k-points) and 9 s (bands at 35 k-points) on 4 vCPUs (Intel Xeon 6975P-C).", "HSE06 single point with band energies, 2 runs (8 atoms, 4×4×4 k-mesh): 33 s (bands at 3 k-points) and 38 s (bands at 1 k-point) on 16 vCPUs (AMD EPYC).", "r²SCAN+SOC single point with band energies (8 atoms, 45 k-points, with a search for the band edges over many further k-points): 2.0 min on 16 vCPUs (Intel Xeon).", "r²SCAN+SOC single point with independent-particle optics (8 atoms, 192 k-points, 5,184-point k-mesh for the optics, 88 empty bands): 50 min on 16 vCPUs (Intel Xeon).", "r²SCAN single point with independent-particle optics (8 atoms, 192 k-points, 5,184-point k-mesh for the optics, 44 empty bands): 4.3 min on 16 vCPUs (Intel Xeon).", "r²SCAN single point with independent-particle optics (8 atoms, 4×4×4 k-mesh, 44 empty bands, k·p interpolation between the k-points): 87 s on 4 vCPUs (Intel Xeon).", "Together these used 15 vCPU-hours."]}}